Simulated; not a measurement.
{"property": "adsorption energy", "adsorbate": "HCOOH", "adsorbate_name": "formic acid", "adsorbate_formula": "CH2O2", "surface": "bare cubic TaN(100), distorted", "series": ["Adsorption of the carboxylic acids, RCOOH, on bare cubic TaN(100), distorted, changing the group R", "Adsorption of HCOOH on the bare (100) faces of cubic nitrides and carbides, changing the compound"], "definition": "The energy of the slab with one adsorbate, less those of the relaxed clean slab and the free adsorbate, so that a negative one means binding. It has no zero-point, thermal or spin–orbit term.", "method": "Plane-wave PAW DFT in our DFT code, with a dipole correction and Gaussian smearing of 0.2 eV, extrapolated to none. r²SCAN+rVV10 relaxed the slabs at a cutoff of 570 eV with a Γ-centred 3×3 mesh. rev-vdW-DF2 and vdW-DF2 each relaxed the lowest structure and its references again, with no search of its own (so a looser form may be lower in it) and with the slab scaled to its own lattice, at 510 eV (570 for vdW-DF2). VASP 6.6.1 repeated the main single points at 600 eV, from two starts of the spins and with a free moment. In at least one of VASP's single points the second start didn't finish, so the first was taken. The free adsorbate is in a box, at Γ with 0.01 eV of smearing. Our DFT code's cutoffs are the middle of a smooth edge, and its single points have its search for lower electronic states. The slab's runs have no spin.", "slab": "The slab was cut from the bulk crystal, with 3 atomic layers. The lowest is held at the bulk's places. The best arrangements from annealing with the learned potential PET-MAD-S were at most 0.01 eV lower in DFT. Its cell has 48 Ta and 48 N, and one adsorbate on one side, which is 0.65 per nm².", "search": "The learned potential PET-MAD with D3 and another learned potential proposed poses from 208 starts and 48 further moves. DFT took a few steps in 13 trials, and went on to relax 5. The search was for the whole molecule, and didn't look for its reactions, whose products may lie much lower. Starts were put in contact, so a barrier may lie between the gas and a structure here.", "known_errors": "Against 5 measured energies of small molecules on RuO₂, IrO₂ and TiN, r²SCAN+rVV10 failed our check. It missed them by 0.47 eV on average (41% of their mean), mostly binding too strongly. The other methods' errors in the energies were 31% in rev-vdW-DF2, 17% in vdW-DF2 and 36% in RPBE. Against the RPA on its own structures, on Cu, Ru, Mo and TiN, r²SCAN+rVV10 bound molecules more strongly by 0.42 eV on average (44%, in 38 cases), and atoms and radicals by 0.45 eV (12%, in 17). rev-vdW-DF2 did so by 21% and 13%. In 70 random cases, two searches that were at least as thorough as this one differed by over 0.05 eV in five (by up to 1.2 eV, or about 50%), and in a sixth only one of them found a minimum with the molecule whole. So a lower structure is missed in a few per cent or more. In 25 cases, 1.3 to 2 times the area moved the energy by 0.02 eV on average (1%), and 0.19 at most. On ten metallic faces two more held layers moved CO's and O's energies by 0.06 eV on average (2%), and by 0.13 at most. ", "notes": ["Real cubic TaN has vacancies. This perfect, thin slab distorts, which lifts one top N in four and lowers the energy by about 0.17 eV for each top Ta. That pattern is this cell's, not a measured one, and an adsorbate can change it.", "The energies here count from a higher, metastable form."], "adsorption_energy_eV": {"r²SCAN+rVV10": -1.87, "rev-vdW-DF2": -1.61, "vdW-DF2": null, "r²SCAN+rVV10 in VASP": -1.9}, "why_null": {"vdW-DF2": "It didn't keep this form in that functional. It is split into OH (bonded to the surface's Ta) and CHO (bonded to the surface's N and Ta). Within the adsorbate 1 C–O bond opened. Within the slab 3 Ta–N bonds opened."}, "agreement": "The 2 functionals agree on the sign. They span 0.26 eV, or 14% of r²SCAN+rVV10's value.", "lower_product_from_another_start": {"about": "So in r²SCAN+rVV10 the whole adsorbate is at best metastable. The barrier to this wasn't calculated and may be high, and other products may lie lower.", "binding": "It is split into CHO2 (bonded to the surface's Ta) and H (bonded to the surface's N). Within the adsorbate 1 O–H bond opened.", "energy_from_the_same_zero_eV": {"r²SCAN+rVV10": -3.06, "rev-vdW-DF2": -2.73, "vdW-DF2": -2.71}}, "log10_of_the_desorption_rate_per_s": {"about": "Only an estimate, which takes the binding energy for the barrier. Its prefactor of 1e16 per second is assumed, and could be off by two or three powers of ten. Each 0.1 eV of error in the energy is about another, and r²SCAN+rVV10 mostly binds too strongly, so the true rate is probably higher, and may lie outside the range. A reaction may come first.", "150 °C": {"r²SCAN+rVV10": -6, "range_over_the_functionals": [-6, -3]}, "300 °C": {"r²SCAN+rVV10": 0, "range_over_the_functionals": [0, 2]}}, "in_r²SCAN+rVV10": {"geometry": {"about": "A bond here is a distance within 0.4 Å of the sum of two covalent radii, or 0.3 Å with H.", "binding": "2 of its O are each bonded to 1 Ta of the surface; its C is bonded to 1 N of the surface.", "bonds_to_the_surface": {"adsorbate O (which had bonds to 1 C) to surface Ta (which had 5 N among its neighbours)": {"ang": [2.09], "bond_index_ICOBI": [0.56]}, "adsorbate O (which had bonds to 1 C and 1 H) to surface Ta (which had 5 N among its neighbours)": {"ang": [2.23], "bond_index_ICOBI": [0.37]}, "adsorbate C (which had bonds to 1 H and 2 O) to surface N (which had bonds to 5 Ta)": {"ang": [1.46], "bond_index_ICOBI": [0.96]}}, "height_of_its_lowest_O_over_the_outermost_N_ang": 1.68, "its_most_changed_bonds_free_and_adsorbed_ang": {"C–O": [[1.343, 1.548], [1.197, 1.332]], "O–H": [[0.97, 0.968]], "C–H": [[1.098, 1.098]]}, "largest_move_in_the_slab_but_for_H_ang": {"N": 0.67}, "shortest_distance_to_its_periodic_images_ang": 10.05}, "parts_of_the_energy_eV": {"straining_the_slab": 0.62, "straining_the_adsorbate": 2.65, "joining_the_two_in_those_shapes": -5.14}, "rVV10's_term_within_the_whole_eV": -0.28, "bader_charges_e": {"net_on_the_adsorbate's_atoms": -0.38, "at_its_closest_bonds_before_and_after": {"adsorbate O (which had bonds to 1 C)": [-1.21, -1.24], "adsorbate O (which had bonds to 1 C and 1 H)": [-1.15, -1.1], "surface Ta (which had 5 N among its neighbours)": [1.82, 1.93], "adsorbate C (which had bonds to 1 H and 2 O)": [1.7, 1.34]}}, "dipole_of_the_free_adsorbate_debye": 1.55, "work_function_clean_and_covered_eV": [3.35, 3.35], "d_band_centre_of_the_clean_site_from_the_fermi_level_eV": {"Ta": 0.56}, "vibrations": {"about": "Harmonic and unscaled. The slab is fixed but for atoms bonded to the adsorbate (unless 6.5 or more times as heavy as their partner), so some modes are partly the slab's. The zero-point change is with all of it fixed. The adsorbed list has only modes with over 12% of their kinetic energy on the adsorbate. Modes against the surface are rough, and those under 100 cm⁻¹ aren't listed.", "free_per_cm": [3706, 3030, 1809, 1400, 1300, 1117, 1044, 693, 631], "adsorbed_per_cm": [3713, 2982, 1338, 1273, 1198, 1096, 944, 793, 705, 655, 533, 449, 373, 349, 327, 226, 182, 169], "change_of_zero_point_energy_on_adsorption_eV": 0.06}, "other_relaxed_structures": [{"binding": "2 of its O are each bonded to 1 Ta of the surface; its C is bonded to 1 Ta of the surface.", "closest_bonds": ["adsorbate O (which had bonds to 1 C) to surface Ta (which had 5 N among its neighbours), 2.03 Å", "adsorbate C (which had bonds to 1 H and 2 O) to surface Ta (which had 5 N among its neighbours), 2.29 Å"], "energy_from_the_same_zero_eV": -1.82}, {"binding": "2 of its O are each bonded to 1 Ta of the surface; its C is bonded to 1 N of the surface. Within the slab 1 Ta–N bond opened.", "closest_bonds": ["adsorbate O (which had bonds to 1 C) to surface Ta (which had 5 N among its neighbours), 2.07 Å", "adsorbate O (which had bonds to 1 C and 1 H) to surface Ta (which had 5 N among its neighbours), 2.23 Å"], "energy_from_the_same_zero_eV": -1.79}], "structure": {"about": "In Å, from the slab's nearest atom, with z along the outward normal.", "cell_ang": [[12.409, 0.0, 0.0], [0.0, 12.409, 0.0], [0.0, 0.0, 22.0]], "adsorbate": ["O 1.52 1.15 1.29", "C 0.69 -0.15 1.28", "O 1.49 -1.21 1.21", "H 2.38 0.90 1.66", "H 0.08 -0.09 2.20"], "nearest_atoms_of_the_slab": ["N 0.00 0.00 0.00", "Ta 1.57 -1.50 -0.85", "Ta 1.55 1.46 -0.92", "N 3.26 -0.01 -0.85", "N 0.06 -3.13 -0.67", "N 0.06 3.09 -0.64", "Ta -1.34 -1.49 -0.96", "N 3.19 -3.11 -0.90", "N 3.19 3.08 -0.90", "Ta -1.36 1.46 -0.95", "Ta 4.91 1.43 -0.96"]}}, "as_the_other_functionals_relaxed_it": {"rev-vdW-DF2": {"lattice_longer_by_percent": 0.4, "bond_from_its_O_to_Ta_ang": 2.1}}, "orbital_levels_from_the_vacuum_eV": {"about": "An empty level within 1.2 eV of the vacuum is left out.", "r²SCAN+rVV10": {"free_adsorbate": {"highest_filled": -7.23}}}, "runs_below": "They are those on the slab with its adsorbate, and any that ran out of memory. The references' had like inputs, and are left out with their warnings. The first steps were stopped after six on purpose, which our DFT code can call a failure.", "run_times": ["run in our DFT code that needed more memory, 20 runs: 147 to 582 s each on 8 vCPUs (AMD EPYC).", "relaxations with a learned potential, and not DFT (101 atoms): 43 s on one shared H100.", "search for poses with the learned potential PET-MAD-S 1.6.0 and D3 (101 atoms): 988 s on 16 vCPUs (AMD EPYC).", "r²SCAN+rVV10 first steps from several poses in our DFT code, 4 runs (101 atoms): 627 to 2,286 s each on 16 vCPUs (AMD EPYC).", "r²SCAN+rVV10 relaxation in our DFT code, 5 runs (101 atoms): 450 to 1,614 s each on 16 vCPUs (AMD EPYC).", "r²SCAN+rVV10 forces at displaced structures, for vibrations, in our DFT code (101 atoms): 7,024 s on 16 vCPUs (AMD EPYC).", "r²SCAN+rVV10 single point in our DFT code, 4 runs (101 atoms): 535 to 1,539 s each on 16 vCPUs (AMD EPYC, Intel Xeon).", "rev-vdW-DF2 relaxation in our DFT code, 2 runs (101 atoms): 395 to 409 s each on 16 vCPUs (AMD EPYC).", "rev-vdW-DF2 single point in our DFT code, 2 runs (101 atoms): 120 to 137 s each on 16 vCPUs (AMD EPYC).", "vdW-DF2 relaxation in our DFT code, 2 runs (101 atoms): 495 to 1,240 s each on 16 vCPUs (AMD EPYC).", "vdW-DF2 single point in our DFT code, 2 runs (101 atoms): 145 to 154 s each on 16 vCPUs (AMD EPYC)."]}